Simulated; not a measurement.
{"formula": "FeAl2I8", "space_group": "C2/m", "property": "Bader charges", "method": {"name": "r²SCAN+U+rVV10 (U = 2.5 eV on Fe), with Bader's analysis of the density", "program": "our DFT code", "known_error": "In our tests on over 100 crystals, our DFT code's and VASP's mean charges of an element differed by 0.01 e in the median, and by about 0.3 e at most, in perchlorates, where our DFT code's match a calculation with all the electrons."}, "notes": ["Sites are numbered by element in the order of the structure's list, and are given only where an element's atoms differ by 0.05 e or more.", "A Bader charge is not an oxidation state: in a salt it's usually smaller, and in an alloy it also counts how the atoms share the space.", "Our own script averages the atoms' charges, and gives any maximum of the density on a bond between two like atoms of a non-metal or metalloid to those atoms.", "The values leave out spin–orbit coupling.", "The remaining notes are on the crystal's structure and ground state.", "In our tests on five chlorides and bromides, the gap in r²SCAN with a U was up to 1.5 eV too narrow.", "With spin–orbit coupling a gap in r²SCAN+U+rVV10 is usually too narrow, so it needn't be nearer the real one than the gap without.", "r²SCAN+U+rVV10 can choose the wrong magnetic order, or give one to a crystal that really has none."], "caution": "The crystal's structure or ground state is in some doubt; see the notes after the results.", "structure": {"cell": {"a": 14.387, "b": 8.677, "c": 6.797, "beta": 87.77}, "sites": [["Fe", "2a", 0, 0, 0], ["Al", "4i", 0.1724, 0, 0.3796], ["I", "4i", 0.1714, 0, 0.7573], ["I", "4i", 0.3401, 0, 0.268], ["I", "8j", 0.082, 0.2286, 0.2397]], "relaxed_in": "r²SCAN+U+rVV10 (U = 2.5 eV on Fe)", "starting_structure": "a calculated one, made by putting other elements into a structure from the Materials Project or the Crystallography Open Database and relaxing it with the learned potential PET-OMat"}, "values": {"mean_charges_e": {"Fe": 1.08, "Al": 2.18, "I": -0.68}, "charges_of_unlike_sites_e": {"I1": -0.68, "I2": -0.72, "I3": -0.66}, "mean_basin_volumes_Å3": {"Fe": 13.4, "Al": 6.8, "I": 49.3}}, "ground_state": {"method": "r²SCAN+U+rVV10", "program": "our DFT code", "energy_above_hull_meV_per_atom": 0, "magnetic_order": "antiferromagnetic"}, "notes_on_the_results": {"notes": ["The remaining notes are on the crystal's structure and ground state.", "The crystal's relaxation moved far from the starting structure.", "The ground state's band edges weren't searched for again with spin–orbit coupling, so its gap with that may be too wide."]}, "run_times": {"this_property": ["Our DFT code, r²SCAN+U+rVV10 single point with Bader charges (22 atoms, 45 k-points, spin-polarised): 82 s on 16 vCPUs (Intel Xeon)."]}}